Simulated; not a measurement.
{"material": "amorphous Ge₁₇Sn₁₄Se₆₉", "family": "selector and phase-change alloys", "design": {"base": "Se", "second": "Ge", "second_percent": 17, "third": "Sn", "third_percent": 14, "fourth": null, "fourth_percent": 0}, "nominal_atomic_percent": {"Ge": 17.0, "Se": 69.0, "Sn": 14.0}, "method": "One cell of this glass, which learned potentials quenched from the melt and DFT then relaxed. One cell's values scatter about the glass's. The melts were cooled under a load, which was chosen to bring six trial glasses near their measured densities. So fast a quench leaves more disorder than a real glass has, and the composition may really crystallise or unmix. VASP then calculated the cells in r²SCAN+rVV10 at one k-point, without spin. A cell counts as relaxed if no force is over 0.15 eV/Å. A learned potential proposes how the ions follow a strain or a field, and directions in which it slides are pinned. That can leave one cell's modulus a fifth too high. The moduli are Voigt's averages, an upper bound. Neighbours are counted within 0.4 Å of the sum of their covalent radii but not across four-membered rings, and their means are over the atoms. The mean bond length averages each kind of bond's median. The formation energy is from the elements' crystals and molecules, whose runs had their own cutoff and k-meshes, with no correction. The electrons' responses are plain r²SCAN's. The spectrum is of independent electrons on a finer mesh, with the empty bands raised by HSE06's shift. Tauc's line is fitted where α is 100,000 to 400,000 per cm. The index is at 1550 nm, from that spectrum alone. The index leaves out the defects' absorption, below the Tauc gap or under 0.25 eV in r²SCAN. A nearly gapless cell's index can be a fifth from the others'.", "check_against_measurements": {"summary": "Against measurements on chalcogenide films and glasses, this method's mean error, and its root-mean-square error in a change, were: density 3% low and 4% (32 cases, and 1 with no value); Young's modulus 14% low and 20% (32 cases); index 7% high and 11% (18 cases); dielectric constant κ 4% high and 24% (8 cases, and 2 with no value); Tauc gap 22% low and 29% (27 cases). Over amorphous materials of all sorts, they were 1% high and 2% for 50 bond lengths, and 1% high and 13% for 53 coordination numbers. Between like materials the Tauc gap did no better than predicting no change. There were too few cases to judge dielectric constant κ. No formation energy or thermal conductivity was compared.", "properties": {"density": {"bar": "met", "least_change_taken_as_resolved": "10%"}, "Young's modulus": {"bar": "missed, with an error in a change of 20%, against a bar of 13% and 44% for predicting no change", "least_change_taken_as_resolved": "22%"}, "refractive index": {"bar": "missed, with an error in a change of 11%, against a bar of 3.5% and 22% for predicting no change", "least_change_taken_as_resolved": "13%"}, "mean bond length": {"bar": "missed, with an error in a change of 2.7% among films, against a bar of 2% and 22% for predicting no change", "least_change_taken_as_resolved": "4%"}, "mean coordination number": {"bar": "missed, with an error in a change of 13% (15% among films), against a bar of 10% and 69% for predicting no change", "least_change_taken_as_resolved": "17%"}}, "failed": {"Tauc gap, between like materials": "an error in a change of 29%, against a bar of 9% and 24% for predicting no change"}}, "atoms_in_the_cell": {"Ge": 17, "Se": 69, "Sn": 14}, "density_g_per_cm3": 4.469, "youngs_modulus_gpa": 14.265, "mean_coordination": 2.6, "mean_bond_length_angstrom": 2.456, "formation_energy_ev_per_atom": -0.226, "bulk_modulus_gpa": 12.012, "shear_modulus_gpa": 5.478, "failures": [], "structure_from_the_learned_potential": {"cubic_cell_side_angstrom": 14.479, "positions_angstrom": {"Ge": [[3.026, 6.138, 13.951], [3.331, 1.517, 7.088], [7.307, 13.449, 4.681], [8.527, 5.825, 13.387], [6.615, 13.449, 12.516], [5.898, 7.341, 1.051], [9.338, 4.116, 6.579], [13.597, 12.787, 6.497], [8.944, 14.127, 1.606], [7.481, 8.798, 9.474], [13.288, 9.93, 11.801], [9.694, 10.403, 10.72], [13.052, 8.1, 3.341], [8.728, 11.71, 7.585], [3.844, 12.058, 10.509], [1.877, 4.532, 5.709], [13.463, 9.824, 0.854]], "Se": [[3.62, 11.915, 13.995], [6.283, 5.46, 2.462], [13.302, 13.057, 2.499], [14.272, 0.292, 5.349], [5.455, 1.789, 8.112], [13.864, 8.378, 13.512], [5.708, 7.294, 9.366], [3.65, 8.005, 0.848], [12.188, 0.445, 11.899], [13.311, 12.12, 0.302], [6.822, 10.324, 7.747], [7.286, 9.197, 1.547], [6.819, 0.752, 1.677], [11.418, 9.465, 2.223], [0.906, 0.072, 13.673], [12.66, 7.803, 5.631], [8.564, 4.66, 11.286], [4.642, 4.359, 14.343], [4.231, 3.814, 10.977], [11.183, 10.741, 12.501], [14.173, 2.496, 2.584], [6.096, 1.281, 12.654], [6.982, 4.394, 6.182], [0.616, 11.112, 5.705], [5.536, 11.903, 4.33], [2.613, 14.098, 10.696], [9.17, 12.672, 3.459], [0.516, 9.156, 2.537], [0.893, 5.737, 10.955], [13.164, 3.777, 9.809], [3.012, 5.804, 7.372], [9.804, 12.462, 9.529], [12.244, 4.22, 13.733], [14.128, 3.863, 6.326], [11.441, 12.822, 5.583], [10.199, 1.668, 11.557], [9.02, 12.202, 0.256], [3.228, 2.681, 5.043], [4.865, 8.134, 4.993], [0.85, 5.548, 0.086], [1.434, 2.094, 8.449], [3.712, 10.423, 12.206], [5.916, 12.119, 14.374], [8.978, 13.259, 12.647], [10.328, 3.991, 4.458], [8.692, 8.258, 5.026], [12.715, 5.931, 2.404], [7.859, 13.817, 6.921], [7.551, 9.907, 11.581], [9.861, 8.52, 9.276], [3.604, 2.763, 1.312], [3.031, 10.742, 8.688], [13.553, 9.069, 9.614], [10.884, 0.975, 1.318], [1.947, 5.925, 3.832], [3.605, 13.695, 6.726], [9.435, 2.251, 8.038], [13.757, 13.19, 8.783], [2.76, 6.989, 11.722], [8.409, 4.088, 0.554], [10.191, 7.381, 13.736], [6.067, 12.938, 10.218], [10.472, 5.763, 7.8], [0.328, 11.738, 11.92], [2.815, 13.795, 2.684], [1.35, 2.278, 13.003], [6.347, 6.804, 13.237], [10.426, 10.786, 6.158], [6.835, 1.188, 3.984]], "Sn": [[1.825, 13.276, 4.966], [6.819, 6.499, 4.745], [6.489, 4.713, 9.304], [10.249, 2.681, 14.005], [12.496, 5.307, 4.957], [10.586, 3.88, 9.685], [4.684, 1.176, 10.518], [9.873, 7.056, 1.89], [2.332, 4.327, 9.347], [0.618, 0.262, 1.745], [0.612, 11.144, 9.444], [1.568, 4.112, 2.045], [13.466, 2.682, 12.121], [6.702, 9.641, 4.06]]}}, "structure_relaxed_by_dft": {"cubic_cell_side_angstrom": 14.583, "positions_angstrom": {"Ge": [[2.911, 6.219, 14.069], [3.471, 1.624, 7.144], [7.558, 13.485, 4.836], [8.325, 5.671, 13.475], [6.641, 13.637, 12.63], [5.825, 7.48, 1.099], [9.487, 4.177, 6.561], [13.833, 12.763, 6.375], [8.892, 13.914, 1.582], [7.497, 8.925, 9.637], [13.44, 10.055, 11.858], [9.799, 10.412, 10.848], [13.235, 8.153, 3.325], [8.986, 11.747, 7.699], [3.859, 12.25, 10.594], [1.855, 4.628, 5.781], [13.467, 9.971, 0.812]], "Se": [[3.622, 12.205, 14.057], [6.235, 5.574, 2.469], [13.532, 13.201, 2.508], [14.39, 0.233, 5.265], [5.615, 1.824, 8.197], [14.178, 8.608, 13.595], [5.68, 7.497, 9.653], [3.555, 8.103, 0.834], [12.126, 0.375, 11.935], [13.095, 12.279, 0.346], [6.993, 10.452, 7.854], [7.149, 9.389, 1.572], [6.683, 0.246, 1.817], [11.472, 9.345, 2.144], [0.921, 0.125, 13.744], [13.253, 7.988, 5.623], [8.231, 4.453, 11.464], [4.578, 4.499, 14.475], [4.162, 3.844, 11.041], [11.26, 10.479, 12.679], [14.304, 2.511, 2.652], [5.997, 1.326, 12.768], [7.12, 4.515, 6.21], [0.929, 11.246, 5.617], [5.716, 11.974, 4.758], [2.626, 14.279, 10.718], [9.203, 12.469, 3.455], [0.474, 9.357, 2.451], [0.75, 5.636, 11.072], [13.44, 3.509, 9.771], [2.959, 5.855, 7.514], [10.117, 12.428, 9.656], [12.247, 4.017, 13.879], [14.22, 3.916, 6.329], [11.692, 12.569, 5.402], [10.201, 1.72, 11.559], [9.024, 12.097, 0.068], [3.296, 2.827, 5.118], [4.954, 8.207, 5.07], [0.757, 5.616, 0.19], [1.522, 2.055, 8.458], [3.595, 10.656, 12.305], [5.957, 12.199, 14.411], [9.022, 13.556, 12.812], [10.592, 3.685, 4.544], [8.781, 8.332, 5.001], [12.788, 5.925, 2.603], [8.34, 13.923, 7.004], [7.63, 10.093, 11.729], [9.865, 8.485, 9.451], [3.542, 2.806, 1.247], [3.087, 10.895, 8.78], [13.819, 9.145, 9.708], [10.722, 0.819, 1.291], [1.995, 5.984, 3.858], [3.772, 13.917, 6.689], [9.489, 2.704, 8.369], [13.902, 13.243, 8.656], [2.558, 7.028, 11.835], [8.355, 3.966, 0.605], [10.092, 7.17, 13.787], [6.091, 13.117, 10.312], [10.707, 6.086, 7.264], [0.155, 12.039, 11.921], [2.943, 14.072, 2.651], [1.259, 2.324, 13.016], [6.266, 6.895, 13.414], [10.607, 10.682, 6.268], [7.1, 1.075, 3.978]], "Sn": [[1.981, 13.507, 4.934], [6.908, 6.574, 4.733], [6.396, 4.864, 9.42], [10.167, 2.561, 14.039], [12.429, 5.465, 5.271], [10.835, 4.549, 9.882], [4.699, 1.237, 10.559], [10.025, 6.824, 1.844], [2.207, 4.317, 9.431], [0.691, 0.341, 1.705], [0.665, 11.292, 9.519], [1.562, 4.156, 2.097], [13.451, 2.586, 12.119], [6.775, 9.738, 4.118]]}}, "run_times": ["melt and quench on a learned NEP in LAMMPS, and an anneal on PET-MAD-S 1.6, 6 runs (100 atoms): 1,146 to 1,347 s each on 4 vCPUs (AMD EPYC).", "r²SCAN+rVV10 relaxation in VASP, 6 runs (100 atoms): 515 to 937 s each on 16 vCPUs (AMD EPYC, Intel Xeon).", "r²SCAN response to a field in VASP, 4 runs (100 atoms): 1,128 to 2,707 s each on 16 vCPUs (AMD EPYC, Intel Xeon).", "r²SCAN+rVV10 force constants in VASP, 4 runs (100 atoms): 568 to 713 s each on 16 vCPUs (AMD EPYC, Intel Xeon).", "r²SCAN+rVV10 elastic constants in VASP, 6 runs (100 atoms): 695 to 1,497 s each on 16 vCPUs (AMD EPYC, Intel Xeon).", "HSE06 levels in VASP, 4 runs (100 atoms): 207 to 281 s each on 16 vCPUs (AMD EPYC).", "r²SCAN optical spectrum in VASP, 4 runs (100 atoms): 349 to 914 s each on 16 vCPUs (AMD EPYC, Intel Xeon)."]}